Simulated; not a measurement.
{"formula": "PtSe2", "space_group": "P-3m1", "property": "the optical frequencies, with the atoms that move in each", "method": {"name": "lattice dynamics at Γ, starting from the crystal as relaxed in revPBE", "program": "our DFT code", "run_in": "revPBE", "as_run": ["Our DFT code calculated the vibrations at Γ by perturbation theory in revPBE, for the relaxed crystal."], "in_general": "The harmonic frequencies at the zone centre of the primitive cell are calculated in the ground state's own method and magnetic order, for a metal or an insulator. They leave out the longitudinal shift, anharmonicity and the rest of the zone, so they can't show that a crystal is stable. Against 15 or more crystals' measurements, r²SCAN's and HSE06's highest frequency was typically 2 or 3% off, more if soft. Our DFT code gives the force constants, or VASP the forces on displaced atoms, from which our own scripts take them. The scripts impose the crystal's symmetry and the acoustic sum rule, and find the modes."}, "notes": ["Our DFT code calculated the vibrations at Γ by perturbation theory in revPBE, for the relaxed crystal."], "caution": "Some of these results are doubtful; see the notes after them.", "values": {"lowest_optical_vibration_at_Γ_in_cm⁻¹": 167, "highest_vibration_at_Γ_without_the_longitudinal_shift_in_cm⁻¹": 220}, "structure": {"cell": {"a": 3.771, "c": 8.731}, "sites": [["Pt", "1a", 0, 0, 0], ["Se", "2d", "1/3", "2/3", 0.1499]], "relaxed_in": "revPBE", "starting_structure": "a measured one from the Crystallography Open Database"}, "notes_on_the_results": {"notes": ["Optical vibrations at Γ in cm⁻¹, each with the element that has the largest share of its kinetic energy: 167 (×2, 100% Se), 194 (100% Se), 209 (×2, 55% Se), 220 (55% Se). In a polar crystal these are the transverse frequencies.", "Each element's frequency in cm⁻¹, if one of its atoms moved in every primitive cell, all in step, with the other atoms held, as a root mean square over sites and directions: Pt 142 and Se 168. That leaves out the forces between an atom and its own copies, the nearest 3.8 Å away, so an atom that moved alone could be far faster. The root mean square of all the frequencies at Γ, with the three acoustic ones as zero, is 160 cm⁻¹."], "on_the_method": {"caveats": ["Its layers, chains or molecules are all but unbound in this functional, so its volume probably depends on where the relaxation stopped."]}}, "run_times": {"this_calculation": ["Our DFT code, revPBE DFPT Γ-point phonons with their ground state (3 atoms, 243 k-points): 12 s on 4 vCPUs (AMD EPYC)."]}}